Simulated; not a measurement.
{"formula": "Ta2FeB2", "space_group": "Immm", "property": "plasma frequency and Fermi velocity", "method": {"name": "r²SCAN", "program": "The DFT code and BoltzTraP2 26.3.1", "known_error": "In our tests on 28 metals, its plasma frequencies missed the measured ones by 13% in the median and were mostly too high, most of all in the magnets Fe and FeSn, at 1.7 and 2.6 times the measured."}, "notes": ["BoltzTraP2 interpolated the bands from 1586 irreducible k-points. The sums over the Fermi surface are at 300 K, without spin–orbit coupling. The plasma frequency is Drude's, unscreened. All electrons are taken to have one mean free path λ, which isn't calculated. Correlations that make electrons heavier are left out.", "These are the figures of the magnetic order that is given, and can change much with that order.", "The remaining notes are on the crystal's structure and ground state.", "r²SCAN puts the magnetic metals Cr, Fe and Co too low in energy beside many of their compounds, so one that has been made can seem unstable, most of all where that element is among its competing phases.", "r²SCAN can give a metal moments that are too large, or that the real one lacks, and can choose the wrong order."], "structure": {"cell": {"a": 3.243, "b": 4.761, "c": 7.241}, "sites": [["Ta", "4i", 0, 0, 0.29], ["Fe", "2b", 0, 0.5, 0.5], ["B", "4g", 0, 0.3081, 0]], "relaxed_in": "r²SCAN", "starting_structure": "a calculated one from the Alexandria database"}, "values": {"plasma_frequency_eV": 4.38, "rms_fermi_velocity_1e5_m_per_s": 5.01, "resistivity_times_mean_free_path_1e-16_ohm_m2": 13.2, "lowest_plasma_frequency_eV": 4.28, "highest_plasma_frequency_eV": 4.57, "resistivity_times_mean_free_path_along_best_axis_1e-16_ohm_m2": 12.1, "resistivity_times_mean_free_path_along_worst_axis_1e-16_ohm_m2": 14.3, "spin_polarisation_of_current_percent": 19}, "ground_state": {"method": "r²SCAN", "program": "dft", "energy_above_hull_meV_per_atom": 60, "magnetic_order": "ferromagnetic"}, "notes_on_the_results": {"notes": ["The plasma frequency is 4.57 eV along a, 4.29 along c and 4.28 along b, with a root mean square of 4.38.", "The resistivity times λ is 12.1 × 10⁻¹⁶ Ω m² along a, 13.5 along b and 14.3 along c, with a harmonic mean of 13.2.", "The mean plasma frequency is 3.38 eV for the majority spin and 2.78 eV for the minority spin, which add in squares. In these sums the two spins have 0.21 and 0.12 states per eV and atom, with root-mean-square velocities of 4.87 and 5.23 × 10⁵ m/s. With one relaxation time, the current's spin polarisation is 19%, in favour of the majority spin.", "The remaining notes are on the crystal's structure and ground state.", "The crystal lies 60 meV per atom above another structure of this formula, in space group P4/mbm."]}, "run_times": {"this_property": ["r²SCAN single point with band energies, 6 runs (5 atoms, 1,920 k-points, spin-polarised): from 5 s (bands at 244 k-points) to 21 s (bands at 793 k-points) on 16 vCPUs, summing to 93 s.", "BoltzTraP2, band interpolation and Boltzmann transport, 3 runs (5 atoms, 7 bands): from 9 s (244 irreducible k-points) to 20 s (1,586 irreducible k-points) on 4 vCPUs (Intel Xeon), summing to 38 s.", "Together these used 27 vCPU-minutes."]}}